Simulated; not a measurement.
{"formula": "Mg3ZnO4", "space_group": "Cm", "property": "Bader charges", "method": {"name": "r²SCAN, with Bader's analysis of the density", "program": "our DFT code", "known_error": "In our tests on over 100 crystals, our DFT code's and VASP's mean charges of an element differed by 0.01 e in the median, and by about 0.3 e at most, in perchlorates, where our DFT code's match a calculation with all the electrons."}, "notes": ["Sites are numbered by element in the order of the structure's list, and are given only where an element's atoms differ by 0.05 e or more.", "A Bader charge is not an oxidation state: in a salt it's usually smaller, and in an alloy it also counts how the atoms share the space.", "Our own script averages the atoms' charges, and gives any maximum of the density on a bond between two like atoms of a non-metal or metalloid to those atoms.", "The remaining notes are on the crystal's structure and ground state.", "The gap in r²SCAN is typically 20 to 30% too narrow, by our tests."], "caution": "The crystal's structure or ground state is in some doubt; see the notes after the results.", "structure": {"cell": {"a": 11.656, "b": 3.274, "c": 5.655, "beta": 119}, "sites": [["Mg", "2a", 0, 0, 0], ["Mg", "2a", 0.2488, 0, 0.915], ["Mg", "2a", 0.498, 0, 0.5028], ["Zn", "2a", 0.7461, 0, 0.4172], ["O", "2a", 0.0554, 0, 0.723], ["O", "2a", 0.3032, 0, 0.3046], ["O", "2a", 0.5503, 0, 0.2197], ["O", "2a", 0.8053, 0, 0.8086]], "relaxed_in": "r²SCAN", "starting_structure": "an ordered model of a disordered alloy, made by putting other elements into a structure from the Materials Project or the Crystallography Open Database and relaxing it with the learned potential PET-OMat"}, "values": {"mean_charges_e": {"Mg": 1.73, "Zn": 1.25, "O": -1.61}, "charges_of_unlike_sites_e": {"O1": -1.72, "O2": -1.5, "O3": -1.62, "O4": -1.61}, "mean_basin_volumes_Å3": {"Mg": 5.0, "Zn": 10.8, "O": 17.1}}, "ground_state": {"method": "r²SCAN", "program": "our DFT code", "energy_above_hull_meV_per_atom": 82, "magnetic_order": "none"}, "notes_on_the_results": {"notes": ["The remaining notes are on the crystal's structure and ground state.", "Another structure of this formula, one from the Materials Project in space group Pm-3m, lies 60 meV per atom below the crystal."]}, "run_times": {"this_property": ["Our DFT code, r²SCAN single point with Bader charges (8 atoms, 384 k-points): 14 s on 4 vCPUs (AMD EPYC)."]}}